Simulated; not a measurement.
{"formula": "Sr5Mg24", "space_group": "I-43m", "property": "electric field gradients and quadrupole couplings", "method": {"name": "r²SCAN", "program": "dft", "known_error": "In our tests on 74 crystals, 83 quadrupole couplings of various elements lay typically 10% from the measured ones, and within 25% four times in five, though small ones can be far off."}, "notes": ["The gradients are for atoms at rest. Vzz is the tensor's principal value of largest size. A coupling is the size of eQVzz/h, for the isotope's tabulated quadrupole moment Q (Stone, IAEA, INDC(NDS)-0833, 2021). A site's number counts its element's sites in the structure's order."], "caution": "Some of these results are doubtful; see the notes after them.", "structure": {"cell": {"a": 11.659}, "sites": [["Sr", "2a", 0, 0, 0], ["Sr", "8c", 0.1864, 0.1864, 0.1864], ["Mg", "24g", 0.0917, 0.0917, 0.7151], ["Mg", "24g", 0.1405, 0.1405, 0.4695]], "relaxed_in": "r²SCAN", "starting_structure": "a calculated one from the Alexandria database"}, "values": {"sites": {"Sr1": {"Vzz_1e21_V_per_m2": 0.0}, "Sr2": {"Vzz_1e21_V_per_m2": 1.56, "asymmetry": 0.0, "isotope": "87Sr", "quadrupole_coupling_size_MHz": 11.5, "highest_NQR_line_MHz": 1.92}, "Mg1": {"Vzz_1e21_V_per_m2": -0.73, "asymmetry": 0.05, "Vzz_axis": "along ⟨111⟩", "isotope": "25Mg", "quadrupole_coupling_size_MHz": 3.52, "highest_NQR_line_MHz": 1.06}, "Mg2": {"Vzz_1e21_V_per_m2": 0.15, "asymmetry": 0.94, "Vzz_axis": "along ⟨110⟩", "isotope": "25Mg", "quadrupole_coupling_size_MHz": 0.741, "highest_NQR_line_MHz": 0.198}}}, "ground_state": {"method": "r²SCAN", "program": "dft", "energy_above_hull_meV_per_atom": 70, "magnetic_order": "none"}, "notes_on_the_results": {"notes": ["At Mg1, a coarser mesh of k-points changes the gradient by 11%.", "At Mg2, a coarser mesh of k-points changes the gradient by 24%.", "At Sr2, a coarser mesh of k-points may change the gradient by up to a quarter, or by 0.04 × 10²¹ V/m² where it is small.", "Where the asymmetry is near 1, Vzz's sign and axis say little."]}, "run_times": {"this_property": ["r²SCAN single point with electric field gradients (29 atoms, 5×5×5 k-mesh): 10 s on 16 vCPUs (Intel Xeon).", "r²SCAN single point with electric field gradients (29 atoms, 4×4×4 k-mesh): 48 s on 4 vCPUs (Intel Xeon).", "Together these used 5.9 vCPU-minutes."]}}